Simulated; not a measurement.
{"formula": "Y3BiO7", "space_group": "Cmcm", "property": "elastic stiffness", "method": {"name": "r²SCAN, from the stresses under strains of about 1% with the atoms relaxed, at 0 K", "program": "dft", "known_error": "In our tests of r²SCAN on semiconductors and insulators without moments, the bulk modulus was typically 6% from the measured one (167 crystals), and the shear modulus 4%, mostly too high (57)."}, "notes": ["The constants are the independent ones, in Voigt's notation, with x along a and y in the plane of a and b.", "The first three moduli are a polycrystal's, as Hill's means of Reuss's and Voigt's bounds, and they give the sound speeds and the Debye temperature. The hydrostatic bulk modulus is a single crystal's, in the limit of zero pressure. The minimum conductivity is Cahill's estimate of what vibrations alone would carry in the same solid fully disordered, at high temperature, and isn't the crystal's.", "An elastically stable crystal can still have unstable vibrations.", "The values leave out spin–orbit coupling.", "The remaining notes are on the crystal's structure and ground state.", "The gap in r²SCAN is typically 20 to 30% too narrow, by our tests."], "caution": "The crystal's structure or ground state is in some doubt; see the notes after the results.", "values": {"bulk_modulus_GPa": 157, "shear_modulus_GPa": 82.9, "young_modulus_GPa": 212, "poisson_ratio": 0.28, "elastically_stable": true, "elastic_constants_GPa": {"C11": 251, "C12": 91.1, "C13": 109, "C22": 280, "C23": 107, "C33": 271, "C44": 82.4, "C55": 91.7, "C66": 77.0}, "density_g_per_cm3": 6.42, "hydrostatic_bulk_modulus_GPa": 157, "bulk_modulus_bounds_GPa": [157, 157], "shear_modulus_bounds_GPa": [82.7, 83.2], "universal_anisotropy_index": 0.04, "bulk_over_shear_modulus": 1.9, "young_moduli_along_x_y_z_GPa": [197, 227, 205], "linear_compressibilities_along_x_y_z_per_TPa": [2.42, 2.05, 1.9], "longitudinal_sound_speed_km_per_s": 6.46, "transverse_sound_speed_km_per_s": 3.59, "mean_sound_speed_km_per_s": 4.0, "debye_temperature_K": 497, "minimum_lattice_thermal_conductivity_W_per_m_K": 1.3}, "structure": {"cell": {"a": 7.518, "b": 10.638, "c": 7.605}, "sites": [["Y", "4a", 0, 0, 0], ["Y", "8g", 0.2339, 0.2644, 0.25], ["Bi", "4b", 0, 0.5, 0], ["O", "4c", 0, 0.1372, 0.25], ["O", "4c", 0, 0.4169, 0.25], ["O", "4c", 0, 0.8689, 0.25], ["O", "16h", 0.2073, 0.3736, 0.53]], "relaxed_in": "r²SCAN", "starting_structure": "a calculated one from the Alexandria database"}, "ground_state": {"method": "r²SCAN", "program": "dft", "energy_above_hull_meV_per_atom": 11, "magnetic_order": "none"}, "notes_on_the_results": {"notes": ["The remaining notes are on the crystal's structure and ground state.", "The crystal lies 11 meV per atom above another structure of this formula, one built by analogy with a form of Tb₃SbO₇, in space group P-1."]}, "run_times": {"this_property": ["r²SCAN relaxation in a fixed cell for the elastic constants, 7 runs (22 atoms, 60 k-points): from 10 s (2 steps) to 20 s (4 steps) on 16 vCPUs (AMD EPYC), summing to 1.9 min."]}}